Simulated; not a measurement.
{"formula": "LiTlHPO3", "space_group": "C2", "property": "electronic permittivity and Born charges", "method": {"name": "HSE06 perturbation theory, with the ions held, on the structure from r²SCAN+rVV10", "program": "dft", "known_error": "In our tests of HSE06 on 19 crystals without moments, the electronic permittivity was typically 2% from the measured one, and at worst 35% too low, but no tested crystal was molecular or hydrogen-bonded."}, "notes": ["The indices and the reflectance, at normal incidence, hold well below the gap and above the vibrations, and the polarisability is by Clausius and Mossotti's relation. A single permittivity is a mean over directions, and the single index and the reflectance follow from the mean electronic permittivity. The principal indices are listed lowest first, and the birefringence is their spread.", "Tensors have x along a and y in the plane of a and b, and a Born tensor is that of the atom at its site's listed position, with a row for each direction of the field. An element's sites are numbered in the structure's order.", "The structure's stability wasn't tested in HSE06.", "The values leave out spin–orbit coupling.", "The remaining notes are on the crystal's structure and ground state.", "The gap in r²SCAN+rVV10 is typically 20 to 30% too narrow, by our tests.", "With spin–orbit coupling a gap in r²SCAN+rVV10 is usually too narrow, so it needn't be nearer the real one than the gap without."], "caution": "Some of these results are doubtful; see the notes after them.", "structure": {"cell": {"a": 14.194, "b": 5.006, "c": 5.317, "beta": 90.73}, "sites": [["Li", "4c", 0.2483, 0, 0.1843], ["Tl", "4c", 0.0891, 0.0319, 0.7497], ["H", "4c", 0.0568, 0.6013, 0.2177], ["P", "4c", 0.1429, 0.4919, 0.3083], ["O", "4c", 0.1362, 0.1904, 0.268], ["O", "4c", 0.1494, 0.5633, 0.5871], ["O", "4c", 0.2202, 0.6218, 0.1512]], "relaxed_in": "r²SCAN+rVV10", "starting_structure": "a measured one from the Crystallography Open Database"}, "values": {"electronic_permittivity": 3.24, "refractive_index": 1.8, "principal_refractive_indices": [1.777, 1.795, 1.827], "birefringence": 0.05, "reflectance_below_the_gap": 0.082, "electronic_polarisability_Å3_per_formula_unit": 9.64, "electronic_permittivity_tensor": [[3.24, 0, -0.05], [0, 3.16, 0], [-0.05, 0, 3.32]], "born_charges_e": [{"site": "Li", "mean": 1.11, "tensor": [[1.13, 0, 0.02], [-0.11, 1.07, 0.05], [0.07, -0.03, 1.12]]}, {"site": "Tl", "mean": 1.81, "tensor": [[1.75, -0.03, -0.07], [-0.06, 1.81, 0.04], [-0.12, 0.11, 1.87]]}, {"site": "H", "mean": -0.35, "tensor": [[-0.5, 0.06, -0.04], [0.14, -0.3, 0.05], [-0.11, 0.05, -0.26]]}, {"site": "P", "mean": 2.95, "tensor": [[2.62, 0.83, -0.69], [0.26, 3.2, 0.25], [-0.26, 0.08, 3.03]]}, {"site": "O1", "mean": -1.89, "tensor": [[-1.33, -0.33, 0.12], [-0.11, -2.35, -0.24], [0.05, -0.09, -1.99]]}, {"site": "O2", "mean": -1.8, "tensor": [[-1.17, 0.03, 0.13], [0.07, -2.0, -0.36], [-0.02, -0.47, -2.23]]}, {"site": "O3", "mean": -1.83, "tensor": [[-2.5, -0.43, 0.54], [-0.27, -1.43, 0.24], [0.39, 0.3, -1.55]]}]}, "ground_state": {"method": "r²SCAN+rVV10", "program": "dft", "energy_above_hull_meV_per_atom": 1, "magnetic_order": "none"}, "notes_on_the_results": {"notes": ["Those differ slightly, which adds to the error of any difference between the runs, and can by itself fail a check.", "The field's k-mesh was a little too coarse. So HSE06's response is corrected by two thirds of the change that r²SCAN shows from that mesh to a converged one, since HSE06's electronic permittivity changed by about that share in our tests. Uncorrected, the mean electronic permittivity is 3.21.", "Light that passes straight through the layers has indices of 1.777 and 1.821, which differ by 0.044."]}, "run_times": {"this_property": ["HSE06 single point (14 atoms, 15 k-points): 10 s on 16 vCPUs (AMD EPYC).", "HSE06 DFPT permittivity and Born charges with their ground state (14 atoms, 15 k-points): 4.9 min on 16 vCPUs (AMD EPYC).", "r²SCAN DFPT permittivity and Born charges with their ground state (14 atoms, 15 k-points): 58 s on 4 vCPUs (AMD EPYC).", "r²SCAN DFPT permittivity and Born charges with their ground state (14 atoms, 60 k-points, further k-points of its own for the field's response): 12 s on 16 vCPUs (AMD EPYC).", "Together these used 88 vCPU-minutes."]}}